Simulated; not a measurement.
{"formula": "Ta3Si", "space_group": "Pnma", "property": "electric field gradients and quadrupole couplings", "method": {"name": "r²SCAN", "program": "dft", "known_error": "In our tests on 74 crystals, 83 quadrupole couplings of various elements lay typically 10% from the measured ones, and within 25% four times in five, though small ones can be far off."}, "notes": ["The gradients are for atoms at rest. Vzz is the tensor's principal value of largest size. A coupling is the size of eQVzz/h, for the isotope's tabulated quadrupole moment Q (Stone, IAEA, INDC(NDS)-0833, 2021). A site's number counts its element's sites in the structure's order.", "Spin–orbit coupling is left out, which can move the gradients at and beside Ta. In our tests it moved some heavy elements' by next to nothing, and Bi's in Bi₂Se₃ by over half."], "caution": "Some of these results are doubtful; see the notes after them.", "values": {"sites": {"Ta1": {"Vzz_1e21_V_per_m2": 12.4, "asymmetry": 0.32, "Vzz_axis": "towards a neighbouring Si", "isotope": "181Ta", "quadrupole_coupling_size_MHz": 950, "highest_NQR_line_MHz": 201}, "Ta2": {"Vzz_1e21_V_per_m2": 7.12, "asymmetry": 0.52, "Vzz_axis": "at 44° to its shortest bond (to Si)", "isotope": "181Ta", "quadrupole_coupling_size_MHz": 546, "highest_NQR_line_MHz": 114}, "Si": {"Vzz_1e21_V_per_m2": 1.09, "asymmetry": 0.52}}}, "structure": {"cell": {"a": 6.116, "b": 8.252, "c": 5.341}, "sites": [["Ta", "4c", 0.0205, 0.25, 0.1259], ["Ta", "8d", 0.2113, 0.0371, 0.6255], ["Si", "4c", 0.4025, 0.25, 0.9034]], "relaxed_in": "r²SCAN", "starting_structure": "a calculated one from the Alexandria database"}, "ground_state": {"method": "r²SCAN", "program": "dft", "energy_above_hull_meV_per_atom": 96, "magnetic_order": "none"}, "notes_on_the_results": {"notes": ["By Löwdin's projections, Ta1's d orbitals hold 4.07 electrons, and dxy + dx²−y² − (dxz + dyz)/2 − dz² is +0.10, with z along the axis of Vzz; Ta2's d orbitals hold 4.16 electrons, and dxy + dx²−y² − (dxz + dyz)/2 − dz² is +0.03, with z along the axis of Vzz. These counts move charge from anions to cations, so they compare only between sites with like neighbours, and to about 0.03 electron. A positive imbalance makes Vzz more positive, but uneven p orbitals, which aren't counted, often outweigh it.", "At Si, a coarser mesh of k-points may change the gradient by up to a quarter, or by 0.04 × 10²¹ V/m² where it is small.", "The remaining notes are on the crystal's structure and ground state.", "The crystal lies 96 meV per atom above another structure of this formula, one from the Materials Project in space group P4_2/n."]}, "run_times": {"this_property": ["r²SCAN single point with electric field gradients, 2 runs (16 atoms): 9 s (336 k-points) and 14 s (720 k-points) on 16 vCPUs (AMD EPYC).", "r²SCAN single point (16 atoms, 336 k-points): 13 s on 16 vCPUs (AMD EPYC).", "Together these used 9.6 vCPU-minutes."]}}